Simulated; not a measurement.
{"subject": "A step of wet etching: the Si–Si bond of SiH₂(OH)–SiH₃, attacked in water by H₂SO₅, as an oxidant, with 3 further water molecules", "context": "The cluster is a free molecule that stands for one site of silicon, with no lattice to hold it. The etchant is met in sulfuric acid with H₂O₂. Clusters and etchants are crossed systematically, so this needn't be a workable etch, and one step's rate isn't a film's etch rate.", "cluster_smiles": "O[SiH2:1][SiH3:2]", "etchant_smiles": "[OH:3][O:4]S(O)(=O)=O", "numbered_atoms": "1 is the centre, 2 leaves it, and 3 or an atom like it attacks, and parts from 4. Protons on N, O, S and halogens are free to move, so the names are of the starting forms.", "total_charge": 0, "method": {"search": "A learned potential (OrbMol-v2), with a correction for the solvent that we fitted to DFT, searched at random for the complexes, intermediates and saddles, with protons passing directly or by way of the other molecules. It kept only paths on which the named etchant breaks the named bond, though a water may bind the centre too, and which leave the cluster's other bonds whole. So an attack by another of the molecules, on another bond or on a capping group may be faster. Most of that search ran on a quicker network that we taught to copy the potential, which then refined the lowest. All structures are closed shells, so no path by way of radicals, or of the solid's own electrons and holes, was searched.", "structures_and_vibrations": "B3LYP-D4 in PySCF, in a C-PCM continuum of water with SMD's radii (but at least 2 Å for metals), then converged the lowest candidates, followed each saddle downhill to both its ends by relaxations in short steps, and gave the vibrations, by differences of its forces. Its basis is def2-SVP on H to F, and def2-TZVP on heavier atoms without the main groups' f functions, with diffuse functions on N, chalcogens and halogens. Every structure, vibration and energy here is from DFT or beyond. ", "energies": "Final energies are single points by PySCF, in the def2-TZVPD basis with density fitting, in SMD's continuum of water at 25 °C, with SMD18's radii for Br and I and at least 2 Å for each metal. Elements past Kr have def2's scalar-relativistic core potentials, and there is no other relativity, no spin–orbit coupling and no counterpoise correction. The second continuum is C-PCM, with 1.2 times the van der Waals radii (1.32 Å for H, and at least 2.4 Å for metals) and no surface tensions. The values in a vacuum are on the same structures. There most ions with two or more negative charges don't bind their last electrons, which only the basis holds in. CCSD(T) is a composite estimate of its basis limit in a vacuum, with ωB97M-V's solvation energy added: Hartree–Fock in quadruple zeta, MP2's correlation extrapolated from triple and quadruple zeta (both by PySCF), and Psi4's DLPNO-CCSD(T) less its local MP2 in triple zeta, with its normal cut-offs, but for a tight one on pairs and looser ones on triples. The bases are jun-cc-pV(n+d)Z for H, B to F and Al to Cl, cc-pwCVnZ for the d block, and aug-cc-pwCVnZ less its highest diffuse shell for the heavier p block, with core potentials from Cu on. The d block's outer cores and the heavier p block's d shells are correlated, and other cores are frozen. On 14 small reactions of ours, the local approximation was 0.014 eV (0.6% of their mean size) from canonical CCSD(T) on average, and at most 0.04 eV (3%), and bound every complex a little too weakly.", "charges_and_bond_orders": "Charges, Wiberg's bond orders (both in intrinsic atomic orbitals) and frontier levels are ωB97M-V's in SMD. Atoms are numbered by their lines in that point's own structure, and angles are in degrees.", "free_energies": "A free energy adds to each method's energy the zero-point and thermal terms of a rigid rotor and harmonic oscillator, with Grimme's free-rotor entropy for soft modes, at 1 mol/L. Each state is the lowest arrangement that was found for it, with no symmetry number or entropy of conformers, so values are for one bond. Changes of conformer and of hydrogen bonds, the moves of protons away from an intermediate's centre or within the reactants' and products' complexes, and a metal's uptake of water are all taken to be fast.", "barriers_and_rates": "The barrier is the largest rise in free energy along the path, from the separate reactants, their complex, or any intermediate that is reached before that rise's top. B3LYP-D4, with estimated thermal terms, judges which minima off the path are so reached. But where such a minimum seemed deep enough to raise the barrier, and its way in lay within about 30 kJ/mol of that top, ωB97M-V at 25 °C settles it for all methods. Every method's barrier is along the path that is lowest by ωB97M-V, which needn't be its own lowest. Rates are Eyring's, with no tunnelling or recrossing. The continuum is that of pure water at 25 °C at every temperature, which is a rough stand-in for a hot or concentrated bath, and its own entropy is counted in the energy. Bringing molecules together costs a gas's entropy here, so a barrier from the separate reactants probably grows too fast with temperature, by roughly 15 kJ/mol in 100 K, and these rates give no reliable activation energy."}, "known_errors": "These calculations missed their check against measurements, in every method. On 31 measured rates of molecules in water, ωB97M-V's barriers are 13 kJ/mol (17%) off on average, which is over a hundredfold in rate. It orders 49 of 53 clearly different pairs of molecules' rates rightly, but its differences are about as far off as the measured ones are large. Against 19 etch rates of Si, Ge and their compounds, each taken as one site's barrier, it's 27 kJ/mol (30%) off, and orders only 16 of 21 clear pairs rightly, so it doesn't predict selectivities. Its 22 activation energies are 30 kJ/mol (51%) too low on average. No molecule tested an oxidation, fluoride's attack on Si, or any bond of Si or Ge but Si–O, and nothing tested HfO₂, ZrO₂, a low-k film or any III–V compound but AlN. For Si–Si and Si–H bonds, ωB97M-V's barriers are 4 kJ/mol (5%) off on average against five etch rates of silicon, in baths with no oxidant. In our oxidations by peroxides, ωB97M-V is on average 14 kJ/mol (about 12% of the barrier) above CCSD(T) at 100 highest saddles whose O–O is over 1.7 Å, by up to 49, but on average level with it at 292 shorter ones. So a barrier with a long O–O is probably too high, and its choice between two mechanisms with unlike O–O lengths is unreliable. The products' complex is the lowest oxidised form that was found, which may lie further steps beyond the last saddle. In our own tests, three new searches in place of the one, with an earlier and less thorough way of following them up, moved 102 barriers by 4 kJ/mol (6%) on average, 13 of them by over 10, and by at most 26. Converging and vibrating the structures again in a triple-zeta basis on every atom moved 21 smaller cases' barriers by 1.2 kJ/mol (1.4%) on average, and by at most 4. The forces leave out the grid's response. Adding it, on a finer grid, moved 34 structures' free energies by 0.3 kJ/mol on average (0.4% of a typical barrier), and by at most 3.", "separate_reactants": {"about": "The zero of every level is the cluster alone at 1 mol/L, and the etchant together with its waters at 1 mol/L, each in the continuum. That leaves out the coming together of HSO₅⁻ and H₃O⁺ from a dilute bath, whose free energy is +20 kJ/mol by ωB97M-V at 1 mol/L, from three waters round each.", "cluster": {"centre": "Si2", "centre's_charge": 0.87, "centre's_neighbours": [{"atoms": "Si2–Si3", "group": "SiH₃, which leaves", "length_ang": 2.346, "bond_order": 0.99, "charge": 0.37}, {"atoms": "Si2–O1", "group": "OH", "length_ang": 1.669, "bond_order": 0.75, "charge": -0.92, "hydrogen_bonds_accepted": 0, "angle_from_the_leaving_atom": 106}, {"atoms": "Si2–H5", "group": "H", "length_ang": 1.489, "bond_order": 0.91, "charge": -0.18, "angle_from_the_leaving_atom": 111}, {"atoms": "Si2–H6", "group": "H", "length_ang": 1.489, "bond_order": 0.9, "charge": -0.18, "angle_from_the_leaving_atom": 111}], "highest_filled_eV": -10.13, "lowest_empty_eV": 0.879}, "etchant_with_its_waters": {"molecules": "HSO₅⁻ + H₃O⁺ + 2 H₂O", "highest_filled_eV": -10.793}}, "mechanism": "oxidation in several steps", "lowest_path_found": [{"point": "the reactants' complex", "molecules": "HSO₅⁻ + Si₂H₆O + H₃O⁺ + 2 H₂O", "free_energy_at_25_C_kJ_per_mol": {"ωB97M-V": 17.9, "PBE0-D3(BJ)": 11.3, "r²SCAN-D4": 13.3, "LC-ωPBE-D3(BJ)": 15.4, "ωB97M-V in C-PCM": 18.2}, "energy_without_thermal_terms_by_ωB97M-V_kJ_per_mol": -36.3, "centre": "Si2", "centre's_charge": 0.86, "centre's_neighbours": [{"atoms": "Si2–Si3", "group": "SiH₃, which leaves", "length_ang": 2.352, "bond_order": 0.97, "charge": 0.35}, {"atoms": "Si2–O1", "group": "OH", "length_ang": 1.676, "bond_order": 0.72, "charge": -0.87, "hydrogen_bonds_accepted": 1, "angle_from_the_leaving_atom": 112}, {"atoms": "Si2–H14", "group": "H", "length_ang": 1.483, "bond_order": 0.94, "charge": -0.15, "angle_from_the_leaving_atom": 111}, {"atoms": "Si2–H15", "group": "H", "length_ang": 1.487, "bond_order": 0.92, "charge": -0.16, "angle_from_the_leaving_atom": 110}]}, {"point": "saddle 1", "what": "Between the two ends of its descents, Si2–O4 forms and H13 moves from O4 to O11.", "unstable_mode_per_cm": "265i", "that_mode_mostly_changes": ["O4–H13", "O11–H13"], "free_energy_at_25_C_kJ_per_mol": {"ωB97M-V": 64.0, "PBE0-D3(BJ)": 59.6, "r²SCAN-D4": 53.4, "LC-ωPBE-D3(BJ)": 61.7, "ωB97M-V in C-PCM": 60.5}, "energy_without_thermal_terms_by_ωB97M-V_kJ_per_mol": 21.7, "centre": "Si2", "centre's_charge": 0.85, "centre's_neighbours": [{"atoms": "Si2–Si3", "group": "SiH₃, which leaves", "length_ang": 2.35, "bond_order": 0.96, "charge": 0.35}, {"atoms": "Si2–O1", "group": "OH₂", "length_ang": 1.759, "bond_order": 0.57, "charge": -0.7, "hydrogen_bonds_accepted": 0, "angle_from_the_leaving_atom": 118}, {"atoms": "Si2–O4", "group": "O(O)", "length_ang": 2.08, "bond_order": 0.27, "charge": -0.47, "hydrogen_bonds_accepted": 1, "angle_from_the_leaving_atom": 89}, {"atoms": "Si2–H14", "group": "H", "length_ang": 1.51, "bond_order": 0.84, "charge": -0.23, "angle_from_the_leaving_atom": 101}, {"atoms": "Si2–H15", "group": "H", "length_ang": 1.485, "bond_order": 0.89, "charge": -0.17, "angle_from_the_leaving_atom": 121}], "other_changing_bonds": [{"atoms": "O4–H13", "length_ang": 1.286, "bond_order": 0.35}, {"atoms": "O11–H13", "length_ang": 1.141, "bond_order": 0.49}], "other_imaginary_modes_counted_as_real_per_cm": ["34i"]}, {"point": "intermediate 1", "what": "an adduct", "molecules": "Si₂H₇SO₆⁻ + H₃O⁺ + 2 H₂O", "free_energy_at_25_C_kJ_per_mol": {"ωB97M-V": 45.2, "PBE0-D3(BJ)": 46.5, "r²SCAN-D4": 44.5, "LC-ωPBE-D3(BJ)": 46.4, "ωB97M-V in C-PCM": 53.4}, "energy_without_thermal_terms_by_ωB97M-V_kJ_per_mol": -6.6, "centre": "Si2", "centre's_charge": 0.81, "centre's_neighbours": [{"atoms": "Si2–Si3", "group": "SiH₃, which leaves", "length_ang": 2.349, "bond_order": 0.96, "charge": 0.36}, {"atoms": "Si2–O1", "group": "OH₂", "length_ang": 2.325, "bond_order": 0.2, "charge": -0.75, "hydrogen_bonds_accepted": 0, "angle_from_the_leaving_atom": 84}, {"atoms": "Si2–O4", "group": "O(O)", "length_ang": 1.758, "bond_order": 0.57, "charge": -0.55, "hydrogen_bonds_accepted": 0, "angle_from_the_leaving_atom": 93}, {"atoms": "Si2–H14", "group": "H", "length_ang": 1.475, "bond_order": 0.92, "charge": -0.16, "angle_from_the_leaving_atom": 120}, {"atoms": "Si2–H15", "group": "H", "length_ang": 1.478, "bond_order": 0.92, "charge": -0.16, "angle_from_the_leaving_atom": 119}]}, {"point": "saddle 2", "what": "Between the two ends of its descents, Si3–O4 forms, Si2–Si3 breaks, O4–O5 breaks, H20 moves from O10 to O9 and H21 moves from O1 to O11.", "unstable_mode_per_cm": "497i", "that_mode_mostly_changes": ["O4–O5", "Si3–O4"], "free_energy_at_25_C_kJ_per_mol": {"ωB97M-V": 86.8, "PBE0-D3(BJ)": 71.8, "r²SCAN-D4": 46.5, "LC-ωPBE-D3(BJ)": 103.7, "ωB97M-V in C-PCM": 97.4}, "energy_without_thermal_terms_by_ωB97M-V_kJ_per_mol": 36.7, "centre": "Si2", "centre's_charge": 0.95, "centre's_neighbours": [{"atoms": "Si2–Si3", "group": "SiH₃(O), which leaves", "length_ang": 2.452, "bond_order": 0.71, "charge": 0.42}, {"atoms": "Si2–O1", "group": "OH₂", "length_ang": 1.968, "bond_order": 0.36, "charge": -0.71, "hydrogen_bonds_accepted": 0, "angle_from_the_leaving_atom": 92}, {"atoms": "Si2–O4", "group": "O(O)(Si)", "length_ang": 1.72, "bond_order": 0.63, "charge": -0.57, "hydrogen_bonds_accepted": 0, "angle_from_the_leaving_atom": 68}, {"atoms": "Si2–H14", "group": "H", "length_ang": 1.475, "bond_order": 0.9, "charge": -0.17, "angle_from_the_leaving_atom": 122}, {"atoms": "Si2–H15", "group": "H", "length_ang": 1.478, "bond_order": 0.91, "charge": -0.17, "angle_from_the_leaving_atom": 121}], "other_changing_bonds": [{"atoms": "O1–H21", "length_ang": 1.024, "bond_order": 0.66}, {"atoms": "Si3–O4", "length_ang": 2.418, "bond_order": 0.2}, {"atoms": "O4–O5", "length_ang": 1.68, "bond_order": 0.68}, {"atoms": "O9–H20", "length_ang": 1.441, "bond_order": 0.23}, {"atoms": "O10–H20", "length_ang": 1.054, "bond_order": 0.59}, {"atoms": "O11–H21", "length_ang": 1.555, "bond_order": 0.18}]}, {"point": "the products' complex", "molecules": "HSO₄⁻ + Si₂H₆O₂ + H₃O⁺ + 2 H₂O", "free_energy_at_25_C_kJ_per_mol": {"ωB97M-V": -522.4, "PBE0-D3(BJ)": -505.2, "r²SCAN-D4": -509.3, "LC-ωPBE-D3(BJ)": -517.2, "ωB97M-V in C-PCM": -526.4}, "energy_without_thermal_terms_by_ωB97M-V_kJ_per_mol": -584.4, "centre": "Si2", "centre's_charge": 1.38, "centre's_neighbours": [{"atoms": "Si2–Si3", "group": "SiH₃(O), which leaves", "length_ang": 3.096, "bond_order": 0, "charge": 1.02}, {"atoms": "Si2–O1", "group": "OH", "length_ang": 1.645, "bond_order": 0.76, "charge": -0.89, "hydrogen_bonds_accepted": 1}, {"atoms": "Si2–O4", "group": "O(Si)", "length_ang": 1.662, "bond_order": 0.69, "charge": -1.0, "hydrogen_bonds_accepted": 1}, {"atoms": "Si2–H14", "group": "H", "length_ang": 1.475, "bond_order": 0.89, "charge": -0.18}, {"atoms": "Si2–H15", "group": "H", "length_ang": 1.475, "bond_order": 0.89, "charge": -0.18}]}], "barrier": {"at_25_C_kJ_per_mol": {"ωB97M-V": 86.8, "PBE0-D3(BJ)": 71.8, "r²SCAN-D4": 53.4, "LC-ωPBE-D3(BJ)": 103.7, "ωB97M-V in C-PCM": 97.4}, "range_over_the_methods_kJ_per_mol": 50.3, "that_range_as_percent_of_ωB97M-V's_barrier": 58, "by_ωB97M-V_it_runs": "from the separate reactants to saddle 2", "its_parts_by_ωB97M-V_kJ_per_mol": {"energy_in_a_vacuum": 118.3, "the_continuum": -81.6, "zero_point_energy": 1.9, "thermal_enthalpy": 1.5, "minus_T_times_entropy": 46.6}, "the_same_rise_by_the_structures'_B3LYP-D4_kJ_per_mol": 69.7}, "rates": [{"celsius": 25, "barrier_by_ωB97M-V_kJ_per_mol": 86.8, "log10_of_the_rate_per_second_with_1_mol_per_L_of_etchant_with_its_parts_together": {"ωB97M-V": -2.4, "PBE0-D3(BJ)": 0.2, "r²SCAN-D4": 3.4, "LC-ωPBE-D3(BJ)": -5.4, "ωB97M-V in C-PCM": -4.3}}, {"celsius": 80, "barrier_by_ωB97M-V_kJ_per_mol": 96.2, "log10_of_the_rate_per_second_with_1_mol_per_L_of_etchant_with_its_parts_together": {"ωB97M-V": -1.4, "PBE0-D3(BJ)": 0.9, "r²SCAN-D4": 3.6, "LC-ωPBE-D3(BJ)": -3.9, "ωB97M-V in C-PCM": -2.9}}, {"celsius": 130, "barrier_by_ωB97M-V_kJ_per_mol": 104.7, "log10_of_the_rate_per_second_with_1_mol_per_L_of_etchant_with_its_parts_together": {"ωB97M-V": -0.6, "PBE0-D3(BJ)": 1.3, "r²SCAN-D4": 3.7, "LC-ωPBE-D3(BJ)": -2.8, "ωB97M-V in C-PCM": -2.0}}], "net_reaction": {"about": "That bond's reaction with the neutral reagent, between separate molecules in the continuum with no explicit water, each at 1 mol/L but for water, which is pure. The path's own products may differ from these, as by taking up water. Against eight measured equilibria, ωB97M-V's net reactions are 28 kJ/mol (109%) too favourable for the four in which HF replaces a borate's OH, and 6 (47%) off on average for the rest.", "smiles": "O=S(=O)(O)OO + O[SiH2][SiH3] >> O=S(=O)(O)O + O[SiH2]O[SiH3]", "free_energy_at_25_C_kJ_per_mol": {"ωB97M-V": -559.2, "PBE0-D3(BJ)": -532.5, "r²SCAN-D4": -540.0, "LC-ωPBE-D3(BJ)": -550.5, "CCSD(T)": -566.6, "ωB97M-V in C-PCM": -560.4}, "energy_without_thermal_terms_by_ωB97M-V_kJ_per_mol": -565.2}, "other_saddles_or_held_points": {"about": "These are the structures' own B3LYP-D4 energies, with no thermal terms, above the reactants' complex. None is on the paths above.", "list": [{"between": ["the reactants' complex", "an adduct"], "is_a_saddle": true, "energy_kJ_per_mol": 49.4, "changing_bonds_ang": ["O–H 1.15", "Si–O 2.32", "O–H 1.28"]}, {"between": ["intermediate 1", "an adduct"], "is_a_saddle": true, "energy_kJ_per_mol": 58.3, "changing_bonds_ang": ["Si–O 1.92", "O–H 1.23", "O–H 1.18"]}, {"between": ["the reactants' complex", "the products' complex"], "is_a_saddle": true, "energy_kJ_per_mol": 80.8, "changing_bonds_ang": ["Si–Si 2.43", "Si–O 2.06", "Si–O 2.64", "O–O 1.66", "O–H 1.03", "O–H 1.08", "O–H 1.53", "O–H 1.38"]}]}, "starts_in_the_search": 24979, "series": ["Si–SiH₃, with H or OH on the centre, in which what changes is the number of OH groups on the centre", "MH₂(OH)–M′H₃, in which what changes is the elements M and M′", "SiH₂(OH) bound to a larger piece of Si or SiGe, in which what changes is the group that leaves", "SiH₂(OH) bound to a substituted Si, in which what changes is the group that leaves", "SiH₂(OH) bound to a dopant, in which what changes is the group that leaves", "SiH₂(OH)–SiH₃ with each etchant"], "structures_ang": {"the separate cluster": ["O 1.200 1.192 0.939", "Si -0.329 0.684 0.506", "Si -0.036 -1.177 -0.893", "H 1.281 1.957 1.530", "H -1.120 0.325 1.715", "H -1.060 1.772 -0.199", "H 0.677 -2.265 -0.173", "H -1.366 -1.682 -1.326", "H 0.752 -0.807 -2.098"], "the reactants' complex": ["O -0.430 -1.517 -0.786", "Si 0.673 -2.778 -0.742", "Si 2.753 -2.101 0.121", "O -1.414 3.105 -1.031", "O -0.298 2.678 -0.230", "S 0.855 1.941 -1.171", "O 1.380 2.955 -2.058", "O 1.749 1.516 -0.105", "O 0.179 0.854 -1.870", "O 0.510 0.658 2.251", "O -1.561 -0.415 1.246", "O -3.142 1.343 0.086", "H -2.115 2.474 -0.710", "H 0.044 -3.801 0.128", "H 0.836 -3.342 -2.108", "H 3.627 -3.298 0.259", "H 3.418 -1.133 -0.788", "H 2.586 -1.475 1.459", "H -3.726 0.879 -0.538", "H 1.026 0.960 1.470", "H 1.050 -0.042 2.653", "H -0.171 -0.671 -1.238", "H -1.168 -0.929 0.458", "H -2.174 0.284 0.852", "H -3.740 1.800 0.702", "H -0.748 0.053 1.693"], "saddle 1": ["O 0.622 0.306 1.935", "Si 0.677 -1.271 1.158", "Si -1.363 -2.331 0.673", "O 0.436 -0.098 -0.543", "O -0.881 0.493 -0.685", "S -0.762 2.141 -0.654", "O -2.159 2.497 -0.727", "O 0.044 2.527 -1.799", "O -0.111 2.442 0.623", "O 0.671 0.569 4.441", "O 0.764 -1.050 -2.748", "O 0.106 1.008 -4.140", "H 0.621 -0.643 -1.692", "H 1.019 -1.918 2.479", "H 1.899 -1.592 0.377", "H -1.672 -2.398 -0.779", "H -1.318 -3.721 1.205", "H -2.480 -1.627 1.360", "H 0.068 1.661 -3.406", "H 1.454 1.063 4.737", "H -0.089 1.082 4.763", "H 0.377 1.161 1.465", "H 0.515 -0.284 -3.382", "H 0.122 -1.768 -2.892", "H 0.799 1.329 -4.739", "H 0.642 0.421 2.970"], "intermediate 1": ["O 2.242 -0.886 1.542", "Si 1.407 -0.469 -0.587", "Si 1.805 1.777 -0.022", "O 0.759 -0.065 -2.170", "O 0.375 -1.290 -2.874", "S -1.213 -1.189 -3.310", "O -1.343 -0.004 -4.128", "O -1.366 -2.460 -3.980", "O -1.964 -1.101 -2.048", "O -2.279 0.919 -0.544", "O 0.523 0.146 3.338", "O -1.877 0.013 1.803", "H 3.145 -0.593 1.743", "H 0.278 -1.189 0.030", "H 2.558 -1.327 -0.939", "H 0.904 2.177 1.089", "H 3.212 1.944 0.429", "H 1.565 2.694 -1.168", "H -1.659 1.641 -0.755", "H -2.113 0.142 -1.201", "H 1.665 -0.524 2.269", "H -2.088 0.581 0.417", "H 0.367 -0.410 4.116", "H -0.326 0.136 2.844", "H -1.964 -0.954 1.730", "H -2.613 0.287 2.377"], "saddle 2": ["O 2.145 -0.819 1.513", "Si 1.477 -0.734 -0.336", "Si 1.718 1.704 -0.415", "O 0.941 -0.089 -1.838", "O 0.373 -1.215 -2.947", "S -1.136 -0.863 -3.276", "O -1.192 0.495 -3.788", "O -1.500 -1.903 -4.224", "O -1.894 -0.996 -2.005", "O -2.251 0.821 -0.339", "O 0.543 0.330 3.170", "O -1.902 -0.269 1.960", "H 3.062 -0.539 1.682", "H 0.259 -1.394 0.171", "H 2.592 -1.618 -0.735", "H 0.388 2.366 -0.368", "H 2.451 2.091 0.825", "H 2.488 2.226 -1.569", "H -1.615 1.552 -0.446", "H -2.057 0.092 -1.075", "H 1.553 -0.377 2.222", "H -2.098 0.401 0.587", "H 0.551 -0.054 4.061", "H -0.357 0.145 2.813", "H -1.865 -1.232 1.830", "H -2.675 -0.119 2.530"], "the products' complex": ["O 0.604 1.663 -0.016", "Si 2.057 0.952 -0.314", "Si 2.054 -1.256 -2.483", "O 1.795 -0.542 -0.991", "O -1.560 1.365 -1.542", "S -2.663 0.430 -0.873", "O -3.809 0.573 -1.743", "O -2.113 -0.937 -0.880", "O -2.870 0.925 0.489", "O -0.796 1.412 2.216", "O -0.114 -1.893 0.429", "O -0.030 -1.102 2.790", "H 0.199 1.637 0.899", "H 2.787 0.760 0.953", "H 2.782 1.772 -1.302", "H 3.328 -2.007 -2.445", "H 2.110 -0.197 -3.516", "H 0.919 -2.173 -2.723", "H -0.736 1.456 -0.974", "H -0.098 -1.579 1.445", "H -1.637 1.295 1.714", "H -0.937 2.146 2.833", "H 0.663 -1.481 -0.030", "H -0.935 -1.504 -0.029", "H -0.332 -0.157 2.734", "H -0.669 -1.556 3.360"]}, "run_times": ["search by a learned potential (OrbMol-v2) plus a model of solvation, 3 runs (26 atoms): 721 to 886 s each on 32 vCPUs (AMD EPYC, Intel Xeon).", "convergence of saddles, with the descents to their ends, by B3LYP-D4 in C-PCM water, in PySCF, 8 runs (26 atoms): 444 to 1,232 s each on 8 vCPUs (AMD EPYC, Intel Xeon).", "relaxation of the lowest candidates by B3LYP-D4 in C-PCM water, in PySCF, 8 runs (17 to 26 atoms): 182 to 1,122 s each on 8 vCPUs (AMD EPYC, Intel Xeon).", "vibrations by B3LYP-D4 in C-PCM water, in PySCF, 6 runs (17 to 26 atoms): 281 to 1,310 s each on 16 vCPUs (AMD EPYC).", "def2-TZVPD single points in PySCF, in four functionals in SMD water, and in ωB97M-V also in C-PCM and a vacuum, 12 runs (7 to 26 atoms): 59 to 1,357 s each on 4 vCPUs (AMD EPYC).", "search by a learned potential (OrbMol-v2) plus a model of solvation, 4 runs (7 to 10 atoms): 26 to 256 s each on 4 vCPUs (AMD EPYC).", "relaxation of the lowest candidates by B3LYP-D4 in C-PCM water, in PySCF, 4 runs (7 to 10 atoms): 35 to 348 s each on 4 vCPUs (AMD EPYC).", "vibrations by B3LYP-D4 in C-PCM water, in PySCF, 4 runs (7 to 10 atoms): 72 to 151 s each on 4 vCPUs (AMD EPYC, Intel Xeon).", "search by a learned potential (OrbMol-v2) plus a model of solvation (17 atoms): 750 s on 16 vCPUs (AMD EPYC)."]}